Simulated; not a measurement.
{"formula": "Fe5Co", "space_group": "Cmmm", "property": "surface energy and work function", "of": {"face": "(1 3 0)", "terminations": ["half a plane of Fe, with Fe2Co at 1.42 Å beneath it as cut", "half a plane of Fe, with Fe2Co at 1.42 Å beneath it as cut"]}, "method": {"name": "r²SCAN on a slab", "program": "dft", "known_error": "In our r²SCAN tests on four faces of Fe and Ni, work functions were 0.25 to 1.0 eV too low, and Fe's mean surface energy matched measurement; other magnets' are untested."}, "notes": ["The slab was started in the crystal's magnetic order, and no other was tried at the face.", "The surface stress is rough: in our test on one face of a metal, it went from 0.8 to 1.9 N/m with the mesh and the thickness.", "The moments are sizes, for each element's outermost atoms, however deep those lie. Each is within a sphere whose radius is about 0.4 of its atom's shortest bond, so a change in that bond at the face changes the value by that alone.", "The cut leaves half of one plane on each side, and a face that ends in a whole plane can have very different values.", "The cut breaks 53.5 Fe–Fe (2.47 to 2.89 Å) and 24.7 Fe–Co (2.44 to 2.86 Å) bonds per nm², for the two new faces together.", "The slab's two sides end in the same planes, but their atoms may lie differently, so its energy and stress are their means, and any pair of numbers has one for each.", "The slab is bare and stoichiometric. A learned potential (PET-OMat) chose its cut and starting positions, from which r²SCAN relaxed it, with its middle held. A reconstruction may have been missed, and no other thickness was tried.", "The remaining notes are on the crystal's structure and ground state.", "r²SCAN puts the magnetic metals Cr, Fe and Co too low in energy beside many of their compounds, so one that has been made can seem unstable, most of all where that element is among its competing phases.", "r²SCAN can give a metal moments that are too large, or that the real one lacks, and can choose the wrong order."], "values": {"mean_surface_energy_J_per_m2": 2.74, "work_function_eV": [3.88, 3.83], "mean_tensile_surface_stress_averaged_over_directions_N_per_m": 2.2, "outer_atoms_move_out_from_slab_middle_A": [{"Fe": -0.06}, {"Fe": -0.09}], "moment_within_spheres_of_topmost_atoms_μB": [{"Fe": 3.12, "Co": 2.0}, {"Fe": 3.15, "Co": 1.97}], "their_moment_within_spheres_in_the_crystal_μB": [{"Fe": 2.84, "Co": 1.92}, {"Fe": 2.84, "Co": 1.92}]}, "structure": {"cell": {"a": 4.028, "b": 12.098, "c": 2.844}, "sites": [["Fe", "2a", 0, 0, 0], ["Fe", "4i", 0, 0.3358, 0], ["Fe", "4j", 0, 0.168, 0.5], ["Co", "2c", 0.5, 0, 0.5]], "relaxed_in": "r²SCAN", "starting_structure": "a calculated one from the Alexandria database", "slab": {"atoms": 48, "thickness_A": 11.4, "surface_cell": {"a": 2.84, "b": 17.1, "gamma": 90.0}}}, "ground_state": {"method": "r²SCAN", "program": "dft", "energy_above_hull_meV_per_atom": 5, "magnetic_order": "ferromagnetic"}, "notes_on_the_results": {"notes": ["Another cut of this face gives 2.64 J/m², as the mean of its two sides.", "Another cut of this face gives 2.71 J/m²."]}, "run_times": {"this_property": ["The learned potential PET-OMat, first guess at the structure, which DFT may not use (6 atoms): 8 s on 4 vCPUs (Intel Xeon).", "The learned potential PET-OMat, screening and relaxations of candidate slabs, 3 runs (at most 96 atoms): from 34 s (1 face) to 2.3 min (13 faces) on 16 vCPUs, summing to 3.5 min.", "r²SCAN relaxation in a fixed cell (12 atoms, 117 k-points, spin-polarised, cell with vacuum, 4 steps): 77 s on 4 vCPUs (AMD EPYC).", "r²SCAN relaxation in a fixed cell, 4 runs (spin-polarised, cell with vacuum): from 45 s (18 atoms, 78 k-points, 4 steps) to 5.5 min (48 atoms, 39 k-points, 5 steps) on 16 vCPUs, summing to 10 min.", "r²SCAN relaxation in a fixed cell (24 atoms, 65 k-points, spin-polarised, cell with vacuum, 8 steps): 10 s on one H100 GPU.", "r²SCAN single point, 5 runs (spin-polarised): from 73 s (6 atoms, 3,059 k-points) to 13 min (24 atoms, 133 k-points, cell with vacuum) on 4 vCPUs, summing to 19 min.", "r²SCAN single point, 6 runs (spin-polarised): from 40 s (6 atoms, 2,907 k-points) to 7.3 min (48 atoms, 76 k-points, cell with vacuum) on 16 vCPUs, summing to 17 min.", "Together these used 9.6 vCPU-hours and 10 s of an H100.", "These runs were for 6 cuts of its faces together."]}}